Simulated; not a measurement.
{"formula": "La2PtSi3", "space_group": "Fmmm", "property": "optical response and colour of a metal", "method": {"name": "r²SCAN", "program": "dft", "known_error": "In our tests on 21 metals, its reflectance near 633 nm missed the measured one by 4 percentage points in the median, but by 19 to 28 in copper, TiN and AuAl₂, and in an earlier test by 38 in VN."}, "notes": ["The spectrum is that of independent particles, without local fields or spin–orbit coupling. The free electrons' damping isn't calculated, but taken as 0.1 eV. The transitions between bands are smeared by 0.1 eV, and their lifetimes, which would smooth peaks and dips, are left out.", "A reflectance is a flat surface's at normal incidence, and the colour is that of its mirror reflection in daylight. They and ε are means over polarisations. The film is free-standing and has that mean ε, and the sunlight is AM1.5G. The sphere is far smaller than the wavelength, and a value for a range is a mean over photon energy. The dip is the lowest clear local minimum from 390 to 750 nm, and its place is only rough.", "r²SCAN misplaces the f levels of La, so the transitions from or to them are unreliable.", "The lowest plasmon is taken as the first energy at which ε₁ rises through zero with an ε₂ under 2, or under 5 if that zero is sharp. The strongest peak of energy loss can lie far higher. Over 8 eV ε₁ often grazes zero, so the plasmon can be many eV wide, and another zero could have counted. Its energy hasn't been tested against measurement."], "values": {"unscreened_plasma_energy_of_free_electrons_eV": 2.76, "least_unscreened_plasma_energy_over_polarisations_eV": 2.54, "polarisation_of_plasmon_and_onset": "along b", "lowest_plasmon_eV": 14.29, "interband_onset_eV": null, "reflectance_percent": {"450 nm": 44, "550 nm": 45, "633 nm": 47, "650 nm": 48}, "permittivity_at_633_nm": {"ε1": 4.4, "ε2": 20}, "dip_in_reflectance": {"wavelength_nm": 440, "reflectance_percent": 43}, "interband_ε2": {"0.5 eV": 24, "0.75 eV": 22, "1 eV": 15, "1.25 eV": 15, "1.5 eV": 16, "2 eV": 19, "3 eV": 14, "5 eV": 9.4}, "colour_CIELAB": {"L*": 73, "a*": 1, "b*": 2, "C*": 2}, "sunlight_absorbed_by_an_opaque_piece_percent": 53, "daylight_through_a_10_nm_film_percent": 27, "width_of_hyperbolic_range_eV": 0.0, "absorption_of_a_small_sphere_in_water_um2_per_um3": {"400 to 700 nm": 13, "700 to 1350 nm": 5.7}, "mean_interband_ε2_from_800_to_2500_nm": 18}, "structure": {"cell": {"a": 8.283, "b": 8.917, "c": 14.325}, "sites": [["La", "8f", 0.25, 0.25, 0.25], ["La", "8h", 0, 0.2468, 0], ["Pt", "8i", 0, 0, 0.333], ["Si", "8i", 0, 0, 0.166], ["Si", "16n", 0.2496, 0, 0.0831]], "relaxed_in": "r²SCAN", "starting_structure": "a calculated one from the Alexandria database"}, "ground_state": {"method": "r²SCAN", "program": "dft", "energy_above_hull_meV_per_atom": 0, "magnetic_order": "none"}, "notes_on_the_results": {"notes": ["The free electrons' plasma energy is 2.76 eV (2.7 along a, 3.0 along b and 2.5 along c). The plasmon is given for light polarised along b, where the crystal conducts best. That polarisation's ε₁ first rises through zero at 1.13 eV, but with an ε₂ of 12 that is too damped to count as a plasmon. The lowest zero that is sharp, or has little loss, is the plasmon at 14.29 eV.", "Up to 8 eV, the mean ε₂ of the transitions between bands has a local peak of 22 at 1.8 eV. For light polarised along b, the ε₂ of the transitions between bands is already over 1 at 0.3 eV, the lowest energy that is looked at, so no onset is given. A clear window, in which it stays under 1 just above the plasmon, is looked for only where the plasmon lies under 5 eV.", "At 633 nm, by axis, ε is 0.98 + 29i along a, 6.0 + 7.1i along b and 6.2 + 23i along c. Depending on the polarisation, it reflects 59% along a, 30% along b and 53% along c, a contrast of 29 points.", "The absorption of a small sphere of it in water has no strong, clear peak between 0.5 and 5 eV, but rises to 46 μm² per μm³ by 5 eV. The sphere's plasmon needs ε₁ near −3.5 and a small ε₂.", "From 3.19 eV to 4.41 eV, ε₁ is negative for one polarisation and positive for another, and that is the widest of several such stretches. But to count as hyperbolic it has to be larger in size than ε₂ in both, and no such range is 0.05 eV wide. Within that stretch it comes nearest at 3.80 eV, where ε is −2.1 + 12i along a, 5.5 + 12i along b and −3.1 + 11i along c."]}, "run_times": {"this_property": ["r²SCAN single point with independent-particle optics (12 atoms, 243 k-points, 133 empty bands): 36 min on 4 vCPUs (AMD EPYC)."]}}